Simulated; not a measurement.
{"capacitor": "A film of polar (Pca2₁) Hf₀.₅Zr₀.₅O₂ (001), 8 cation planes thick, at the polar bulk's lattice, between N-ended TiN(111) electrodes, with 1/2 O removed and 1/2 N added for each outermost cation at the top face", "model": "It's a periodic stack at 0 K, which starts as one domain with abrupt, coherent interfaces, though the search may move their outermost anions. One slab of the electrode joins the film's top to the next image's bottom, which shorts the capacitor. The cell's area is 79.2 Å², each plane has 6 of the film's cations, and the electrodes are strained onto it. The alloy is one ordered arrangement, with the same composition in every layer, so its gap can differ from a random alloy's. Unless a change is named, the film starts stoichiometric, with each face ending in half of a plane of O, one for each outermost cation. Polarisation is counted from the cubic fluorite's, with every O kept between its two planes of cations.", "method": "Plane-wave PAW DFT in VASP 6.6.1 at 520 eV, with 2 irreducible k-points, Gaussian smearing of 0.15 eV and no spin. For each face the learned potential PET-MAD proposed structures, from a basin-hopping search of the registry and the outermost atoms' places, at one orientation of the electrode. Where it found several low ones, they were ranked by three DFT steps each, in a film of 6 cation planes whose middle was held as in the bulk. The whole stack's atoms and its third cell vector were then relaxed in r²SCAN+rVV10, with PET-MAD proposing the steps. Every other method is a single point on that structure. A barrier is the distance from the Fermi level to the film's band edge, extrapolated to its outermost cations along the straight line of the electrostatic potential at its middle's atoms, whose slope is the field. In a polar (001) fluorite that line is fitted with a tail from each face, which falls to 31% a plane, so its field is the one that the middle would have without the faces' distortions. r²SCAN+rVV10's edges are those of a crystal that repeats the film's middle, on a Γ-centred mesh and without spin–orbit coupling. Each other method's edges are those, moved by its difference from r²SCAN+rVV10 in the bulk. r²SCAN+rVV10, PBEsol, LDA and RPBE, whose gaps are too small, are each self-consistent in the whole stack, as is TASK, whose gap is wider. The values with HSE06's edges keep r²SCAN+rVV10's potential and Fermi level in the stack. The polarisation is the Berry phase of the crystal that repeats the middle, and the displacement field adds the electrons' response to the film's field, by PBEsol's optical permittivity. A layer's offset is null where it lacks a fifth or more of the bulk's anions. A contact is a pair within 1.2 times the sum of its covalent radii, and isn't a bond where anions lie between two metals.", "known_errors": "These ideal interfaces miss our marks against measured ones, which are rough, oxidised and full of defects. Our 52 barriers with HSE06's edges are a mean of 0.6 eV (28%) off, counting three that we couldn't calculate as wholly wrong, and their changes between electrodes 0.47 eV (94%), with 71% of signs right. In GaN the Fermi level always came out too near the valence band, by up to 1.2 eV. In our own tests, HSE06 in the whole stack differed from its edges alone by a mean of 0.15 eV, and by up to 0.7 (25%). An electrode twice as thick moved two stacks' barriers by up to 0.07 eV (3%), and Quantum ESPRESSO matched VASP's PBEsol barriers to a mean of 0.01 eV (under 1%). The barriers' changes on switching also miss our mark. Eight are a mean of 0.7 eV (130%) from measured ones, which is worse than guessing no change. SrRuO₃'s screening length on BaTiO₃ is 2.1 and 3.4 times two measured ones. An electrode twice as thick moved two stacks' changes by 0.05 eV (14 and 10%). The four built-in voltages that we checked against measurements were a mean of 1.3 V (about 190%) off, and two had the wrong sign. These energies have no measured values to be checked against. Faces of nearly the same energy can have very different barriers, and the search can miss a lower one. Between HfO₂, Hf₀.₅Zr₀.₅O₂ and ZrO₂ on one electrode, beyond the usual shift between those films, 30% of the barriers differed by over 0.25 eV (14% of their mean), and the worst by 2.5 eV, which can reverse the change on switching. So such a difference may come from the face that was found, and not from the film or electrode.", "doubts": ["Some of these results are doubtful; see the notes after them."], "the_film's_bulk": {"lattice": "stress-free", "atoms_in_its_cell": 12, "that_cell's_r²SCAN+rVV10_edges_A": [5.245, 5.035, 5.057], "angles_deg": [90.0, 90.0, 90.0], "gaps_eV": {"r²SCAN+rVV10": 4.59, "LDA": 3.97, "RPBE": 4.14, "TASK": 5.33, "HSE06": 5.75}, "the_polar_phase's_r²SCAN+rVV10_polarisation_across_the_film_uC_per_cm2": 54.7, "its_PBEsol_optical_permittivity": 5.22}, "the_electrodes": {"crystal": "rock-salt TiN", "face": "N-ended TiN(111)", "r²SCAN+rVV10_bulk_a_b_c_A": [4.222, 4.222, 4.222], "principal_strains_to_fit_the_film_percent": [1.4, 1.2], "atomic_planes": 11, "atoms_in_its_first_plane": {"N": 10}}, "on_switching": {"about": "Each polarity has its own lowest interfaces, so these include any change in their bonding or registry, which a real electrode may not follow. The effective screening length is ε₀ times the barrier's change over the displacement field's, and is negative where that bonding outweighs the imperfect screening.", "the_bottom_electrode": {"electron_barrier_with_the_polarisation_pointing_away_less_towards_it_eV": {"r²SCAN+rVV10": -1.85, "LDA": -1.74, "RPBE": -1.78, "TASK": -1.98, "the_methods_agree_in_sign": "yes", "PBEsol_on_a_finer_k-mesh": -1.71}, "r²SCAN+rVV10_effective_screening_length_A": -0.12}, "the_top_electrode": {"electron_barrier_with_the_polarisation_pointing_away_less_towards_it_eV": {"r²SCAN+rVV10": -0.43, "LDA": -0.49, "RPBE": -0.47, "TASK": -0.4, "the_methods_agree_in_sign": "yes", "PBEsol_on_a_finer_k-mesh": -0.51}, "r²SCAN+rVV10_effective_screening_length_A": -0.028}, "built-in_voltage_as_the_top's_electron_barrier_less_the_bottom's_interpolated_to_no_displacement_field_V": {"r²SCAN+rVV10": -0.37, "LDA": -0.37, "RPBE": -0.36, "TASK": -0.38, "the_methods_agree_in_sign": "yes"}, "mean_of_the_two_electron_barriers_upwards_less_downwards_eV": {"r²SCAN+rVV10": -0.71, "LDA": -0.62, "RPBE": -0.65, "TASK": -0.79, "the_methods_agree_in_sign": "yes"}, "energy_polarised_upwards_less_downwards_J_per_m2": {"r²SCAN+rVV10": -0.01, "LDA": 0.34, "RPBE": -0.76, "the_methods_agree_in_sign": "no", "PBEsol_on_a_finer_k-mesh": 0.05}, "r²SCAN+rVV10_voltage_on_the_top_electrode_that_would_make_both_equally_stable_to_first_order_V": 0.01}, "what_the_change_does": {"about": "These are against the same capacitor with no change. The changed face was searched afresh, so they include any change in its reconstruction or registry, which can outweigh a small change's own effect. The O goes to O₂ and the N comes from N₂ at 0 K, with no zero-point energy or correction of the molecule's binding.", "without_the_change": "It stays polar, with 126% of the bulk's polarisation across its middle.", "polarised_upwards": {"outcome": "It stays polar, with 113% of the bulk's polarisation across its middle.", "shift_of_the_top's_electron_barrier_eV": {"r²SCAN+rVV10": -1.13, "LDA": -1.04, "RPBE": -1.05, "TASK": -1.2, "the_methods_agree_in_sign": "yes"}, "energy_of_the_change_eV_for_each_atom_replaced": {"r²SCAN+rVV10": 3.59, "LDA": 3.04, "RPBE": 3.26, "the_methods_agree_in_sign": "yes", "PBEsol_on_a_finer_k-mesh": 3.03}}, "polarised_downwards": {"outcome": "It stays polar, with 126% of the bulk's polarisation across its middle.", "shift_of_the_top's_electron_barrier_eV": {"r²SCAN+rVV10": -0.04, "LDA": -0.09, "RPBE": -0.06, "TASK": -0.01, "the_methods_agree_in_sign": "too close to tell"}, "energy_of_the_change_eV_for_each_atom_replaced": {"r²SCAN+rVV10": 3.6, "LDA": 2.48, "RPBE": 4.52, "the_methods_agree_in_sign": "yes", "PBEsol_on_a_finer_k-mesh": 2.95}}}, "polarised_upwards": {"outcome": "It stays polar, with 113% of the bulk's polarisation across its middle.", "between_the_outermost_cation_planes_A": 17.43, "barriers_at_the_bottom_and_top_eV": {"HSE06's edges on r²SCAN+rVV10's line-up": {"for_electrons": [2.87, 3.55], "for_holes": [2.92, 2.24]}, "r²SCAN+rVV10": {"for_electrons": [2.44, 3.13], "for_holes": [2.19, 1.5]}, "LDA": {"for_electrons": [2.11, 2.77], "for_holes": [1.9, 1.24]}, "RPBE": {"for_electrons": [2.19, 2.88], "for_holes": [1.99, 1.3]}, "TASK": {"for_electrons": [2.84, 3.57], "for_holes": [2.52, 1.79]}, "PBEsol_on_a_finer_k-mesh": {"for_electrons": [2.17, 2.83], "for_holes": [1.9, 1.23]}}, "upward_field_in_the_film_MV_per_cm": {"r²SCAN+rVV10": 3.9, "LDA": 3.8, "RPBE": 4.0, "TASK": 4.2}, "r²SCAN+rVV10_in_the_middle": {"upward_polarisation_of_its_structure_at_no_field_uC_per_cm2": 61.9, "upward_displacement_field_uC_per_cm2": 63.7, "strain_across_the_film_percent": -0.5}, "r²SCAN+rVV10_cation_planes_from_the_bottom": {"height_A": [0.0, 2.53, 5.06, 7.58, 10.1, 12.61, 15.07, 17.43], "cations'_offset_above_their_layer's_anions_A": [null, 0.32, 0.32, 0.33, 0.33, 0.34, 0.34, null], "that_offset_in_the_bulk_A": [0.29, 0.29, 0.29, 0.29, 0.29, 0.29, 0.29, 0.29], "states_at_the_Fermi_level_per_eV_and_cation": [0.00031, 1.7e-05, 1.2e-06, 1e-06, 1.2e-05, 0.00017, 0.0018, 0.038], "cations'_mean_Bader_charge_e": [2.62, 2.67, 2.67, 2.67, 2.67, 2.67, 2.66, 2.55]}, "r²SCAN+rVV10_interfaces": {"bottom": {"outermost_cations_to_the_electrode's_first_plane_A": 3.63, "that_plane's_buckling_A": 0.24, "outermost_non-metals'_heights_beyond_those_cations_A": {"O": [1.14, 1.21, 1.26, 1.27, 1.3, 1.35]}, "contacts_from_the_film_to_the_electrode": [{"pair": "O–Ti", "per_nm2": 8.8, "shortest_and_mean_A": [1.95, 2.08]}, {"pair": "Hf–Ti", "per_nm2": 5.0, "shortest_and_mean_A": [3.11, 3.5]}, {"pair": "Zr–Ti", "per_nm2": 5.0, "shortest_and_mean_A": [3.28, 3.63]}], "Bader_charge_of_the_electrode's_nearer_half_e_per_nm2": 2.4, "outermost_non-metals'_mean_Bader_charges_e": {"O": -1.29}, "search": "PET-MAD relaxed 192 structures, and DFT tried 4. In J/m² over the chosen one they had 0.00, 0.02, 0.00, 0.10 in r²SCAN+rVV10, roughly, and 0.00, 0.04, 0.07, 0.11 on PET-MAD."}, "top": {"outermost_cations_to_the_electrode's_first_plane_A": 2.04, "that_plane's_buckling_A": 0.28, "outermost_non-metals'_heights_beyond_those_cations_A": {"N": [0.04, 0.84, 0.95], "O": [-0.3, -0.25, -0.22]}, "contacts_from_the_film_to_the_electrode": [{"pair": "N–N", "per_nm2": 2.5, "shortest_and_mean_A": [1.36, 1.36]}, {"pair": "N–Ti", "per_nm2": 2.5, "shortest_and_mean_A": [2.07, 2.42]}, {"pair": "Hf–N", "per_nm2": 5.0, "shortest_and_mean_A": [2.14, 2.36]}, {"pair": "Zr–N", "per_nm2": 6.3, "shortest_and_mean_A": [2.16, 2.36]}, {"pair": "Zr–Ti", "per_nm2": 11.4, "shortest_and_mean_A": [3.11, 3.49]}, {"pair": "Hf–Ti", "per_nm2": 11.4, "shortest_and_mean_A": [3.24, 3.56]}], "bonds_between_non-metals": [{"pair": "N–N", "per_nm2": 1.3, "shortest_and_mean_A": [1.41, 1.41]}], "the_film_is_reconstructed_here": "Its atoms under the outermost cations lie up to 0.8 Å from the bulk's sites.", "Bader_charge_of_the_electrode's_nearer_half_e_per_nm2": -4.09, "outermost_non-metals'_mean_Bader_charges_e": {"N": -0.83, "O": -1.26}, "search": "PET-MAD relaxed 192 structures, and DFT tried 4. In J/m² over the chosen one they had 0.00, 0.03, 0.08, 0.07 in r²SCAN+rVV10, roughly, and 0.00, 0.03, 0.06, 0.10 on PET-MAD."}}, "r²SCAN+rVV10_structure": {"formula": "O93Hf24Zr24N63Ti50", "cell_A": [[5.245, 0.0, 0.0], [0.005, 15.105, 0.0], [-1.796, -6.491, 34.872]], "only_these_atoms_are_printed": "those from 0.7 Å inside the outermost cations' planes to 3.7 Å outside", "atoms_x_y_z_A": "N 0.32 8.55 -3.69; N 2.94 7.00 -3.67; N 2.99 13.11 -3.63; N 0.39 2.35 -3.62; N 0.35 14.50 -3.60; N 0.34 5.49 -3.55; N 0.36 11.54 -3.54; N 3.02 1.01 -3.52; Ti 2.15 14.56 -2.83; Ti 4.88 3.87 -2.82; Ti 4.69 12.99 -2.68; O 3.52 14.34 -1.35; O 0.93 13.80 -1.30; O 3.91 11.80 -1.27; O 1.00 3.94 -1.26; O 3.77 3.90 -1.21; O 3.49 8.92 -1.14; Hf 4.60 10.28 -0.09; Zr 2.45 12.80 -0.08; Zr 2.42 2.87 -0.05; Hf 4.99 15.05 0.02; Hf 5.10 4.91 0.10; Zr 2.54 7.76 0.11; O 0.67 6.73 0.48; O 0.67 1.68 0.53; O 3.30 1.09 0.59; O 0.70 11.73 0.62; O 3.35 6.02 0.68; O 4.65 0.65 17.14; O 2.04 1.78 17.18; O 4.64 10.75 17.21; Zr 2.80 15.04 17.34; Hf 5.18 7.44 17.34; Hf 0.16 2.40 17.38; Zr 2.71 10.14 17.38; Hf 0.05 12.64 17.43; N 2.16 12.12 17.48; Zr 2.63 4.94 17.73; N 3.06 12.85 18.27; N 0.64 5.73 18.39; N 3.05 6.52 19.33; N 0.26 8.16 19.40; N 0.26 4.92 19.42; N 2.92 3.60 19.43; N 0.31 14.03 19.45; N 2.90 9.64 19.47; N 0.26 2.03 19.49; N 2.89 0.46 19.52; N 0.29 11.16 19.59; N 2.91 12.65 19.62; Ti 1.20 6.57 20.20; Ti 1.12 0.46 20.35; Ti 3.77 8.04 20.37; Ti 3.72 2.04 20.38; Ti 1.15 9.61 20.42; Ti 1.17 3.51 20.51; Ti 3.85 11.05 20.52; Ti 1.14 12.59 20.57; Ti 3.82 14.15 20.59; Ti 3.82 5.04 20.60"}}, "polarised_downwards": {"outcome": "It stays polar, with 126% of the bulk's polarisation across its middle.", "between_the_outermost_cation_planes_A": 17.36, "barriers_at_the_bottom_and_top_eV": {"HSE06's edges on r²SCAN+rVV10's line-up": {"for_electrons": [4.72, 3.13], "for_holes": [1.1, 2.69]}, "r²SCAN+rVV10": {"for_electrons": [4.29, 2.7], "for_holes": [0.36, 1.95]}, "LDA": {"for_electrons": [3.85, 2.28], "for_holes": [0.19, 1.75]}, "RPBE": {"for_electrons": [3.96, 2.4], "for_holes": [0.24, 1.8]}, "TASK": {"for_electrons": [4.82, 3.17], "for_holes": [0.57, 2.22]}, "PBEsol_on_a_finer_k-mesh": {"for_electrons": [3.88, 2.32], "for_holes": [0.21, 1.77]}}, "upward_field_in_the_film_MV_per_cm": {"r²SCAN+rVV10": -9.2, "LDA": -9.0, "RPBE": -9.0, "TASK": -9.5}, "r²SCAN+rVV10_in_the_middle": {"upward_polarisation_of_its_structure_at_no_field_uC_per_cm2": -68.9, "upward_displacement_field_uC_per_cm2": -73.1, "strain_across_the_film_percent": -0.7}, "r²SCAN+rVV10_cation_planes_from_the_bottom": {"height_A": [0.0, 2.32, 4.77, 7.27, 9.79, 12.31, 14.83, 17.36], "cations'_offset_above_their_layer's_anions_A": [null, -0.39, -0.38, -0.36, -0.36, -0.35, -0.34, null], "that_offset_in_the_bulk_A": [-0.29, -0.29, -0.29, -0.29, -0.29, -0.29, -0.29, -0.29], "states_at_the_Fermi_level_per_eV_and_cation": [0.0067, 0.00045, 5.5e-05, 6e-06, 5.9e-06, 8.9e-05, 0.00066, 0.019], "nearest_phase_of_each_pair_of_neighbouring_layers": ["polar downwards, but distorted", "polar downwards", "polar downwards", "polar downwards", "polar downwards", "polar downwards", "polar downwards"], "cations'_mean_Bader_charge_e": [2.6, 2.67, 2.67, 2.67, 2.67, 2.66, 2.67, 2.61]}, "r²SCAN+rVV10_interfaces": {"bottom": {"outermost_cations_to_the_electrode's_first_plane_A": 2.14, "that_plane's_buckling_A": 0.14, "outermost_non-metals'_heights_beyond_those_cations_A": {"O": [-0.13, -0.13, -0.12, -0.1, -0.05, 0.52]}, "contacts_from_the_film_to_the_electrode": [{"pair": "O–Ti", "per_nm2": 1.3, "shortest_and_mean_A": [1.99, 1.99]}, {"pair": "Hf–N", "per_nm2": 6.3, "shortest_and_mean_A": [2.27, 2.56]}, {"pair": "Zr–N", "per_nm2": 7.6, "shortest_and_mean_A": [2.28, 2.59]}, {"pair": "Zr–Ti", "per_nm2": 11.4, "shortest_and_mean_A": [3.11, 3.51]}, {"pair": "Hf–Ti", "per_nm2": 11.4, "shortest_and_mean_A": [3.22, 3.54]}], "the_film_is_reconstructed_here": "Its atoms under the outermost cations lie up to 0.7 Å from the bulk's sites.", "Bader_charge_of_the_electrode's_nearer_half_e_per_nm2": -3.4, "outermost_non-metals'_mean_Bader_charges_e": {"O": -1.26}, "search": "PET-MAD relaxed 192 structures, and DFT tried 4. In J/m² over the chosen one they had 0.00, 0.02, 0.03, 0.18 in r²SCAN+rVV10, roughly, and 0.00, 0.01, 0.03, 0.10 on PET-MAD."}, "top": {"outermost_cations_to_the_electrode's_first_plane_A": 2.38, "that_plane's_buckling_A": 1.23, "outermost_non-metals'_heights_beyond_those_cations_A": {"N": [1.38, 1.61, 1.74], "O": [0.75, 0.91, 0.99]}, "contacts_from_the_film_to_the_electrode": [{"pair": "N–N", "per_nm2": 3.8, "shortest_and_mean_A": [1.28, 1.3]}, {"pair": "O–Ti", "per_nm2": 3.8, "shortest_and_mean_A": [1.74, 1.79]}, {"pair": "N–Ti", "per_nm2": 7.6, "shortest_and_mean_A": [1.96, 2.2]}, {"pair": "Zr–N", "per_nm2": 2.5, "shortest_and_mean_A": [2.25, 2.3]}, {"pair": "Hf–N", "per_nm2": 5.0, "shortest_and_mean_A": [2.3, 2.46]}, {"pair": "Hf–Ti", "per_nm2": 10.1, "shortest_and_mean_A": [3.12, 3.49]}, {"pair": "Zr–Ti", "per_nm2": 11.4, "shortest_and_mean_A": [3.16, 3.59]}], "Bader_charge_of_the_electrode's_nearer_half_e_per_nm2": 0.25, "outermost_non-metals'_mean_Bader_charges_e": {"N": -0.8, "O": -1.16}, "search": "PET-MAD relaxed 192 structures, and DFT tried 4. In J/m² over the chosen one they had 0.00, 0.14, 0.12, 0.02 in r²SCAN+rVV10, roughly, and 0.00, 0.02, 0.03, 0.04 on PET-MAD."}}, "r²SCAN+rVV10_structure": {"formula": "O93Hf24Zr24N63Ti50", "cell_A": [[5.245, 0.0, 0.0], [0.005, 15.105, 0.0], [1.637, -2.67, 33.599]], "only_these_atoms_are_printed": "those from 0.7 Å inside the outermost cations' planes to 3.7 Å outside", "atoms_x_y_z_A": "Ti 3.61 5.69 -3.11; Ti 3.49 2.67 -3.10; Ti 1.02 7.21 -3.08; Ti 0.95 1.15 -3.07; Ti 1.03 13.22 -3.03; Ti 0.93 10.21 -3.03; Ti 3.67 14.75 -3.02; Ti 3.58 11.72 -3.02; Ti 3.61 8.70 -3.00; Ti 0.87 4.23 -2.50; N 1.78 2.57 -2.20; N 1.87 8.76 -2.19; N 1.93 14.75 -2.18; N 4.22 4.18 -2.18; N 4.54 13.19 -2.16; N 4.39 10.24 -2.13; N 4.56 7.20 -2.12; N 1.82 11.68 -2.08; N 1.93 5.80 -2.08; N 4.46 1.17 -2.06; O 0.72 4.17 -0.52; Zr 2.44 10.01 -0.07; Hf 5.04 2.41 -0.07; Zr 2.56 4.96 0.00; Zr 2.43 15.02 0.03; Hf 5.04 12.60 0.05; O 3.18 3.08 0.05; Hf 5.08 7.56 0.06; O 0.56 9.37 0.10; O 3.12 13.20 0.12; O 0.52 14.41 0.13; O 3.17 8.17 0.13; O 1.86 4.10 16.71; O 4.50 13.50 16.76; O 1.84 9.09 16.77; O 4.51 8.40 16.79; Zr 2.86 2.40 17.19; Hf 0.15 0.18 17.32; Zr 2.84 7.42 17.34; Hf 0.07 5.09 17.38; Zr 2.77 12.60 17.45; Hf 0.18 10.07 17.46; O 3.38 0.39 18.11; O 3.51 5.67 18.27; O 1.27 1.80 18.35; N 1.88 10.89 18.73; N 4.58 11.57 18.97; N 4.17 2.51 19.10; N 5.01 3.47 19.51; N 2.61 7.62 19.57; N 0.22 6.11 19.58; N 0.07 12.41 19.60; N 5.21 9.03 19.61; N 0.17 15.03 19.61; N 2.60 10.31 19.62; N 2.62 13.43 19.64; Ti 3.51 0.02 19.80; N 2.42 4.40 19.90; Ti 0.73 1.72 20.04; Ti 3.50 6.00 20.08; Ti 0.82 10.62 20.46; Ti 0.90 7.60 20.49; Ti 3.56 12.09 20.64; Ti 3.52 9.07 20.66; Ti 0.77 4.62 20.69; Ti 0.90 13.59 20.70; N 2.46 1.36 20.74; Ti 3.40 3.13 20.78"}}, "notes_on_the_results": {"doubts": ["With the film polarised upwards, the bottom electrode's plane 2, counted from the film, rearranged, with atoms 0.8 Å (rms) from its crystal's sites.", "With the film polarised downwards, the top electrode's plane 1, counted from the film, rearranged, with atoms 0.4 Å (rms) from its crystal's sites.", "In the capacitor that it's compared with, the bottom electrode's plane 2, counted from the film, rearranged, with atoms 0.8 Å (rms) from its crystal's sites."]}, "run_times": ["r²SCAN+rVV10 relaxation of the film's bulk crystal in VASP (12 atoms): 974 s on 32 vCPUs (AMD EPYC).", "r²SCAN+rVV10, PBEsol, LDA, RPBE, TASK band edges of the film's bulk crystal in VASP (12 atoms): 110 s on 32 vCPUs (AMD EPYC).", "HSE06 band edges of the film's bulk crystal in VASP (12 atoms): 2,856 s on 32 vCPUs (AMD EPYC).", "r²SCAN+rVV10 Berry phases and PBEsol optical permittivity of the film's bulk crystal in VASP (12 atoms): 1,084 s on 32 vCPUs (AMD EPYC).", "r²SCAN+rVV10 relaxation of an electrode's bulk crystal in VASP (8 atoms): 752 s on 16 vCPUs (AMD EPYC).", "r²SCAN+rVV10 relaxation and single points of a molecule in VASP, 2 runs (2 atoms): 178 to 313 s each on 16 vCPUs (AMD EPYC).", "search for an interface's structure with the learned potential PET-MAD, 4 runs (182 atoms): 787 to 1,330 s each on 32 vCPUs (AMD EPYC, Intel Xeon).", "first relaxation of a capacitor with the learned potential PET-MAD, 18 runs (218 to 254 atoms): 17 to 29 s each on 8 vCPUs (AMD EPYC, Intel Xeon).", "r²SCAN+rVV10 relaxation of a capacitor in VASP, with steps from PET-MAD, 18 runs (218 to 254 atoms): 4,437 to 13,230 s each on 32 vCPUs (AMD EPYC, Intel Xeon).", "r²SCAN+rVV10 single point of a capacitor in VASP, with Bader charges by critic2, 3 runs (254 atoms): 2,856 to 3,697 s each on 32 vCPUs (AMD EPYC, Intel Xeon).", "PBEsol, LDA, RPBE single points of a capacitor in VASP, 3 runs (254 atoms): 4,487 to 7,743 s each on 32 vCPUs (AMD EPYC).", "PBEsol single point of a capacitor in VASP, 3 runs (254 atoms): 3,463 to 4,820 s each on 32 vCPUs (AMD EPYC).", "r²SCAN+rVV10 single point of a capacitor with spin in VASP, 3 runs (254 atoms): 5,161 to 17,125 s each on 32 vCPUs (AMD EPYC, Intel Xeon).", "TASK single point of a capacitor in VASP, 3 runs (254 atoms): 3,377 to 5,779 s each on 32 vCPUs (AMD EPYC, Intel Xeon).", "r²SCAN+rVV10 band edges and Berry phase of a crystal that repeats the film's middle in VASP, 3 runs (12 atoms): 74 to 98 s each on 32 vCPUs (AMD EPYC, Intel Xeon)."]}